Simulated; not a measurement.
{"material": "amorphous SiO₂/largely crystalline HfO₂ with an oxide layer of Sc", "family": "dipole layers between amorphous silica and largely crystalline hafnia", "design": {"dopant": "Sc", "codopant": null, "share": 50}, "added_cations_1e14_per_cm2": {"Sc": 7.26}, "method": "Learned potentials made this structure. NEP89 quenched the two films, and PET-MAD relaxed them, and then, with every mass set to 25 u, melted the middle of the stack at 5000 K, held it at 3200 K for 4.5 ps, cooled it to 1400 K in 9 ps and then to 100 K, and relaxed it. r²SCAN at 500 eV (PAW, Γ point, dipole correction) then relaxed it for up to 12 steps, towards 0.12 eV/Å. Atoms tagged 0 stayed where the potentials put them, and those tagged 2 moved as one body. The undoped stacks' and crystalline oxides' values were calculated beforehand in the DFT code, with the same PAW files. A threshold shift is the vacuum step of a blank, which is the same stack with a layer of HfO₂, less this stack's.", "check_against_measurements": "This method missed its check: for six elements, differences between mean shifts were 0.32 V off, where 0.25 was allowed and predicting no change gives 0.44. That supports a large change's direction, and not its size. The other quantities are unchecked. Measured with Sc alone, in other stacks: −0.05 V for a whole film of its oxide, with fixed charge taken out (Adachi et al., ECS Transactions 11(4), 157, 2007).", "limits": "There is no silicon channel, gate metal or fixed charge, and the layer was put at the interface by hand. The potentials have no explicit long-range electrostatics. PET-MAD's energies favour large dipoles more than r²SCAN's do, so it probably exaggerates differences between layers. The slab's free faces can set its gap. The melt's height is fixed by an assumed volume for each oxide, which the added thickness mostly repeats.", "note": "This is one small glass. Its step scatters from glass to glass by 0.6 to 1.2 V, depending on the layer, so only the mean of many is a prediction. A state's shares are as the DFT code divides it among the atoms, and another division would give other shares.", "zero_of_the_shifts": "The blank only adds HfO₂ to HfO₂, which should shift nothing, yet its vacuum step lies 0.26 ± 0.05 V from that of the stack with no layer, for an unknown cause. So the zero of these shifts is unsure by about that much, and those from the blank were mostly more negative than the measured ones. This layer's mean shift is negative from the blank and positive from the stack with no layer, so the calculation doesn't show which way it moves a threshold.", "threshold_shift_of_all_cells_V": {"mean": -0.062, "standard_error": 0.065, "cells": 127, "mean_from_the_stack_with_no_layer": 0.209}, "r2SCAN": {"vacuum_step_hafnia_less_silica_eV": -1.551, "slab_gap_eV": 4.286, "highest_filled_state_shares": {"O": 0.95, "Si": 0.0, "Hf": 0.04, "Sc": 0.0}, "lowest_empty_state_shares": {"O": 0.32, "Si": 0.01, "Hf": 0.21, "Sc": 0.45}, "threshold_shift_V": 0.256, "largest_force_left_eV_per_angstrom": 0.425, "dopants": {"Sc": {"effective_coordination_number": 4.74, "oxygen_bond_angstrom": 2.061, "share_of_its_oxygens_on_Si": 0.47, "share_of_its_oxygens_on_Hf": 0.6}}, "Si_O_Si_bridges": 40, "oxygens_on_one_Si": 16, "O_O_bonds": 0}, "structure_from_the_learned_potentials": {"cell_angstrom": [10.5, 10.5, 29.0], "elements": "O O Si O O O O Si O O O Si O O O Si O Si Si O O O O O O O Si O Si Si O O O Si O O Si O Si O Si O O O O Si O O Si O Si O O O O Si O O Si O O Si Si O O Si Si O Si Si O O O O Hf O O O O O O O O O Hf Hf O Hf Hf O O Hf O Hf O O O Hf O Hf Hf O O O O O O Hf Hf O O O Hf Hf O O Hf O Hf O O Hf O O O Hf O O O O Hf Hf O Hf O O O Hf O O O O Hf Hf O Sc Sc O O O Sc O O Sc Sc O O Sc O Sc O Sc O O", "tags": "10001001100001100100101100100110101011111001100111110011100001001111001122121112221222121112211211212121222122111212121122221221111222112111212111111111111111111111", "positions_angstrom": [[6.338, 9.156, 10.032], [10.329, 9.98, 5.638], [3.38, 1.358, 6.341], [6.757, 5.049, 8.534], [0.629, 9.359, 10.177], [6.169, 8.656, 5.837], [4.841, 9.188, 8.02], [3.577, 9.589, 12.042], [3.718, 5.718, 13.43], [3.032, 5.545, 5.412], [8.821, 7.913, 5.713], [7.364, 7.682, 6.381], [7.902, 3.769, 6.566], [8.235, 7.778, 10.796], [7.702, 9.912, 12.511], [0.332, 0.782, 6.456], [10.494, 8.426, 7.746], [4.141, 2.103, 9.361], [10.331, 9.633, 8.835], [9.469, 2.91, 8.562], [9.036, 4.174, 10.879], [4.723, 3.605, 9.162], [4.579, 6.01, 10.056], [5.265, 0.947, 9.64], [10.488, 4.592, 6.857], [1.016, 7.548, 5.447], [10.147, 3.583, 9.884], [3.54, 8.05, 6.075], [9.413, 3.357, 7.001], [3.825, 7.237, 13.99], [7.364, 2.331, 12.025], [0.295, 0.471, 8.059], [0.532, 2.54, 10.746], [10.304, 8.426, 6.116], [3.756, 9.436, 10.425], [1.853, 0.997, 6.02], [0.906, 8.656, 11.617], [1.378, 7.264, 17.701], [5.766, 2.5, 15.447], [4.848, 4.525, 17.948], [1.934, 2.687, 11.538], [9.912, 2.078, 6.134], [6.963, 6.157, 6.077], [6.476, 4.592, 11.126], [0.756, 4.688, 9.332], [3.625, 4.202, 6.178], [1.872, 6.428, 7.578], [3.942, 8.055, 12.604], [7.702, 8.555, 9.442], [3.06, 1.979, 10.583], [5.646, 4.851, 9.742], [1.976, 9.687, 12.349], [3.558, 1.579, 7.948], [3.666, 2.724, 5.489], [5.254, 7.406, 14.785], [5.006, 9.838, 9.484], [2.636, 7.509, 15.053], [4.324, 0.111, 5.874], [2.386, 6.914, 6.094], [5.187, 4.408, 6.546], [7.48, 7.823, 7.98], [8.416, 8.495, 12.288], [4.714, 9.126, 6.418], [2.556, 3.998, 7.402], [1.697, 2.255, 13.115], [6.923, 7.683, 14.876], [7.752, 3.87, 11.858], [5.007, 2.225, 16.888], [6.7, 4.818, 6.923], [1.29, 4.928, 7.814], [8.156, 4.457, 13.361], [8.747, 9.76, 9.158], [6.52, 5.727, 23.523], [1.27, 8.481, 21.763], [2.928, 3.154, 17.411], [1.262, 5.753, 21.571], [7.188, 6.297, 15.714], [7.733, 7.559, 13.485], [10.092, 4.552, 19.783], [4.774, 8.483, 21.751], [4.773, 0.508, 21.566], [6.521, 0.477, 23.519], [8.309, 4.65, 17.851], [3.018, 5.728, 23.517], [10.023, 9.601, 22.06], [8.269, 1.764, 23.156], [2.989, 4.64, 19.904], [8.269, 7.013, 23.153], [1.278, 0.754, 19.367], [3.027, 9.888, 19.937], [4.884, 2.888, 14.167], [4.77, 1.766, 23.15], [4.769, 3.232, 21.76], [4.794, 0.581, 19.46], [8.402, 7.451, 17.982], [10.02, 8.166, 23.588], [6.578, 4.553, 19.868], [8.264, 0.73, 19.46], [6.518, 8.168, 23.575], [4.73, 5.924, 19.472], [4.77, 7.018, 23.144], [2.399, 2.562, 15.595], [6.518, 2.918, 23.584], [4.582, 0.13, 12.69], [1.266, 3.229, 21.76], [10.017, 5.724, 23.523], [8.276, 8.478, 21.763], [1.55, 6.116, 16.09], [10.015, 4.348, 22.053], [10.017, 2.916, 23.581], [6.593, 9.839, 19.89], [2.547, 4.168, 11.849], [8.32, 6.053, 19.416], [3.017, 4.349, 22.053], [10.023, 9.902, 19.922], [3.024, 8.168, 23.574], [3.056, 8.598, 18.291], [10.024, 0.476, 23.532], [9.976, 3.268, 18.075], [6.454, 7.057, 19.538], [3.018, 2.917, 23.58], [3.023, 9.6, 22.049], [8.276, 0.502, 21.575], [4.771, 5.753, 21.568], [7.14, 8.979, 15.796], [1.268, 1.764, 23.152], [3.025, 0.476, 23.517], [1.13, 2.093, 17.761], [6.766, 1.314, 14.962], [6.391, 1.852, 19.451], [6.614, 3.387, 18.152], [6.52, 4.349, 22.054], [8.267, 3.225, 21.76], [1.267, 7.015, 23.152], [8.229, 2.04, 17.721], [4.608, 7.1, 17.619], [8.268, 5.752, 21.571], [1.322, 5.871, 19.47], [1.305, 4.653, 17.692], [3.033, 7.18, 19.693], [1.266, 0.506, 21.571], [10.284, 5.914, 15.311], [6.527, 9.601, 22.049], [8.594, 4.8, 15.232], [3.252, 4.907, 15.879], [10.055, 8.57, 18.388], [3.145, 3.706, 13.943], [8.357, 9.954, 17.918], [3.24, 1.812, 19.012], [6.637, 3.837, 15.953], [5.15, 5.711, 16.27], [9.955, 0.407, 15.357], [1.571, 7.214, 11.413], [0.597, 1.892, 14.954], [8.204, 0.297, 16.057], [4.75, 9.717, 17.983], [9.981, 1.881, 19.599], [6.677, 8.559, 18.157], [1.361, 9.77, 18.019], [6.45, 0.847, 12.854], [9.823, 3.281, 15.853], [3.147, 6.076, 11.405], [10.159, 7.08, 19.732], [10.031, 8.588, 12.493]]}, "structure_after_r2SCAN": {"cell_angstrom": [10.5, 10.5, 29.0], "elements": "O O Si O O O O Si O O O Si O O O Si O Si Si O O O O O O O Si O Si Si O O O Si O O Si O Si O Si O O O O Si O O Si O Si O O O O Si O O Si O O Si Si O O Si Si O Si Si O O O O Hf O O O O O O O O O Hf Hf O Hf Hf O O Hf O Hf O O O Hf O Hf Hf O O O O O O Hf Hf O O O Hf Hf O O Hf O Hf O O Hf O O O Hf O O O O Hf Hf O Hf O O O Hf O O O O Hf Hf O Sc Sc O O O Sc O O Sc Sc O O Sc O Sc O Sc O O", "tags": "10001001100001100100101100100110101011111001100111110011100001001111001122121112221222121112211211212121222122111212121122221221111222112111212111111111111111111111", "positions_angstrom": [[6.418, 9.156, 10.072], [10.329, 9.98, 5.638], [3.38, 1.358, 6.341], [6.757, 5.049, 8.534], [0.676, 9.418, 10.158], [6.169, 8.656, 5.837], [4.841, 9.188, 8.02], [3.727, 9.527, 12.034], [3.288, 5.734, 13.463], [3.032, 5.545, 5.412], [8.821, 7.913, 5.713], [7.364, 7.682, 6.381], [7.902, 3.769, 6.566], [8.419, 7.64, 10.564], [7.95, 9.538, 12.486], [0.332, 0.782, 6.456], [10.494, 8.426, 7.746], [4.211, 2.067, 9.32], [10.331, 9.633, 8.835], [9.469, 2.91, 8.562], [9.11, 4.238, 10.781], [4.723, 3.605, 9.162], [4.725, 5.964, 10.206], [5.352, 0.917, 9.59], [10.488, 4.592, 6.857], [1.016, 7.548, 5.447], [10.205, 3.565, 9.845], [3.54, 8.05, 6.075], [9.413, 3.357, 7.001], [4.088, 7.092, 13.955], [7.682, 2.025, 11.547], [0.295, 0.471, 8.059], [0.569, 2.492, 10.685], [10.304, 8.426, 6.116], [3.846, 9.352, 10.418], [1.853, 0.997, 6.02], [1.086, 8.606, 11.497], [1.771, 6.652, 17.193], [6.228, 2.059, 14.973], [5.409, 3.927, 17.482], [2.003, 2.517, 11.413], [9.912, 2.078, 6.134], [6.963, 6.157, 6.077], [6.538, 4.349, 11.125], [0.821, 4.676, 9.339], [3.625, 4.202, 6.178], [1.872, 6.428, 7.578], [4.162, 8.071, 12.7], [7.756, 8.55, 9.396], [3.107, 1.795, 10.477], [5.72, 4.777, 9.78], [2.118, 9.587, 12.336], [3.558, 1.579, 7.948], [3.666, 2.724, 5.489], [5.645, 6.691, 14.292], [5.068, 9.803, 9.478], [3.281, 7.438, 15.318], [4.324, 0.111, 5.874], [2.386, 6.914, 6.094], [5.187, 4.408, 6.546], [7.48, 7.823, 7.98], [8.678, 8.171, 12.099], [4.714, 9.126, 6.418], [2.556, 3.998, 7.402], [1.907, 1.979, 12.938], [7.268, 7.104, 14.465], [7.893, 3.613, 11.692], [5.499, 1.68, 16.396], [6.7, 4.818, 6.923], [1.29, 4.928, 7.814], [8.358, 3.986, 13.212], [8.754, 9.798, 9.152], [7.101, 5.082, 22.923], [1.851, 7.836, 21.162], [3.503, 2.628, 17.011], [1.843, 5.108, 20.971], [7.651, 5.784, 15.328], [8.058, 7.022, 13.079], [10.652, 3.935, 19.236], [5.355, 7.838, 21.151], [5.354, -0.138, 20.966], [7.102, -0.168, 22.918], [8.907, 4.094, 17.258], [3.599, 5.083, 22.917], [10.604, 8.956, 21.46], [8.849, 1.118, 22.555], [3.523, 4.012, 19.277], [8.85, 6.367, 22.553], [1.842, 0.103, 18.775], [3.581, 9.234, 19.309], [5.392, 2.769, 13.789], [5.351, 1.12, 22.549], [5.35, 2.586, 21.16], [5.318, -0.078, 18.862], [8.948, 6.858, 17.419], [10.601, 7.52, 22.987], [7.225, 3.924, 19.315], [8.819, 0.091, 18.861], [7.099, 7.523, 22.974], [5.281, 5.382, 18.905], [5.351, 6.372, 22.544], [3.057, 2.011, 15.178], [7.099, 2.273, 22.984], [4.738, 0.132, 12.56], [1.847, 2.583, 21.16], [10.598, 5.078, 22.923], [8.857, 7.832, 21.162], [2.058, 5.583, 15.56], [10.596, 3.702, 21.453], [10.598, 2.271, 22.98], [7.132, 9.196, 19.288], [2.702, 3.959, 11.721], [8.884, 5.466, 18.86], [3.598, 3.704, 21.453], [10.586, 9.268, 19.32], [3.604, 7.522, 22.974], [3.599, 7.987, 17.5], [10.604, -0.17, 22.932], [10.529, 2.664, 17.573], [7.044, 6.44, 19.041], [3.598, 2.272, 22.98], [3.604, 8.955, 21.449], [8.856, -0.143, 20.975], [5.352, 5.107, 20.967], [7.435, 8.424, 15.341], [1.849, 1.119, 22.552], [3.605, -0.169, 22.916], [1.661, 1.485, 17.158], [7.16, 0.877, 14.398], [6.918, 1.197, 18.892], [7.17, 2.763, 17.673], [7.101, 3.704, 21.454], [8.847, 2.579, 21.16], [1.848, 6.369, 22.551], [8.777, 1.471, 17.216], [5.354, 6.521, 17.084], [8.848, 5.107, 20.971], [1.849, 5.297, 18.888], [1.794, 4.091, 17.113], [3.582, 6.568, 18.966], [1.846, -0.14, 20.971], [10.793, 5.418, 14.806], [7.108, 8.955, 21.449], [9.125, 4.294, 14.973], [3.78, 4.39, 15.516], [10.595, 7.954, 17.788], [3.509, 3.287, 13.687], [8.883, 9.362, 17.296], [3.756, 1.197, 18.503], [7.171, 3.29, 15.576], [5.731, 5.032, 15.77], [10.386, -0.161, 14.906], [1.784, 7.221, 11.126], [1.149, 1.286, 14.78], [8.6, -0.289, 15.441], [5.281, 9.136, 17.336], [10.553, 1.238, 19.043], [7.183, 7.911, 17.577], [1.911, 9.191, 17.371], [6.726, 0.54, 12.346], [10.375, 2.736, 15.409], [3.118, 5.886, 11.311], [10.682, 6.482, 19.204], [10.261, 8.309, 12.38]]}, "run_times": ["melt and quench of 2 cells with the learned potential PET-MAD, 64 runs (164 atoms): 3,988 to 5,623 s each on 4 vCPUs (AMD EPYC).", "r²SCAN relaxation, 127 runs (164 atoms): 100 to 1,087 s each on 16 vCPUs (AMD EPYC, Intel Xeon).", "HSE06 single point, 4 runs (164 atoms): 388 to 533 s each on 16 vCPUs (AMD EPYC)."]}